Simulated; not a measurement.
{"formula": "MgCuP", "space_group": "Pnma", "property": "lattice thermal conductivity", "of": {"temperature_K": 300}, "method": {"name": "the phonons' Boltzmann equation with three-phonon, four-phonon and isotope scattering, and wave-like tunnelling between branches, on forces from r²SCAN", "program": "The DFT code, phono3py 4.13 and FourPhonon 1.3, with our own scripts for the force constants", "known_error": "In our test of r²SCAN near 300 K on 44 crystals that are bonded in three dimensions, it lay typically 13% above single crystals' measured values and 50% above polycrystals', and one in ten was off by a factor of 2."}, "notes": ["The crystal is taken as perfectly ordered, and any mixing of its elements on one kind of site, as in a solid solution, would usually lower the conductivity, and greatly if their masses differ widely.", "The conductivity is a mean over directions, for the perfect lattice as it is at 0 K, whether or not that survives to this temperature.", "The force constants were fitted to the forces in 118 randomly displaced supercells, with Born charges found by perturbation theory with r²SCAN.", "The strongest bonds set the cubic forces' share, which says little of a loosely held atom.", "The carriers' medians are weighted by the heat that each mode carries, and that of the free path needn't be the product of the other two. These medians follow whichever modes still carry the heat, so more scattering can raise them.", "Branches are counted from the lowest at each wavevector.", "The phonons' mesh has 637 wavevectors, and a listed mode's share of the heat is that of all its equivalent wavevectors together. The modes nearest Γ also stand for the longer waves that the mesh misses, so their shares, and those of the lowest frequencies, depend on the mesh.", "Tunnelling between branches is in the conductivity, and is left out of the shares of the heat and of the medians.", "The grains' walls are taken to scatter every phonon. The values by axis within one grain have the bulk crystal's tunnelling.", "Wavevectors q are in the reciprocal axes of the conventional cell."], "caution": "The crystal's structure or ground state is in some doubt; see the notes after the results.", "structure": {"cell": {"a": 6.494, "b": 3.824, "c": 7.089}, "sites": [["Mg", "4c", 0.0311, 0.25, 0.1802], ["Cu", "4c", 0.1253, 0.25, 0.5615], ["P", "4c", 0.2537, 0.25, 0.8785]], "relaxed_in": "r²SCAN", "starting_structure": "a calculated one from the Materials Project"}, "values": {"conductivity_W_per_m_K": 2.5, "conductivity_by_axis_W_per_m_K": {"a": 2.4, "b": 2.6, "c": 2.4}, "isotopically_pure_conductivity_W_per_m_K": 2.5, "conductivity_in_100_nm_grains_W_per_m_K": 1.9, "conductivity_by_axis_within_one_100_nm_grain_W_per_m_K": {"a": 1.9, "b": 2.0, "c": 1.8}, "frequency_below_which_heat_is_carried_in_100_nm_grains_cm-1": {"50%": 65, "90%": 240}, "percent_of_heat_by_the_lowest_three_branches_in_100_nm_grains": 68, "lattice_thermal_diffusivity_mm2_per_s": 0.96, "isochoric_heat_capacity_MJ_per_m3_K": 2.58, "heat_carriers": {"median_free_path_nm": 24, "median_speed_km_per_s": 2.9, "median_lifetime_ps": 7.6, "percent_of_heat_capacity_that_carries_half_the_heat": 0.51}, "frequency_below_which_heat_is_carried_cm-1": {"50%": 57, "90%": 223}, "percent_of_heat_by_frequency_cm-1": {"0 to 50": 40, "50 to 100": 41, "100 to 150": 4, "150 to 200": 5, "200 to 250": 5, "250 to 300": 4, "over 300": 2}, "percent_of_heat_by_branch": {"1": 19, "2": 28, "3": 29, "4": 3, "5": 1, "6": 1, "7 to 36": 19}, "modes_that_carry_the_most_heat": [{"branch": 3, "at": "q = (0, 1/13, 0)", "equivalent_wavevectors": 2, "frequency_cm-1": 41, "speed_km_per_s": 5.7, "lifetime_ps": 26, "percent_of_heat": 4.9}, {"branch": 3, "at": "q = (1/7, 0, 0)", "equivalent_wavevectors": 2, "frequency_cm-1": 46, "speed_km_per_s": 5.7, "lifetime_ps": 22, "percent_of_heat": 4.6}, {"branch": 3, "at": "q = (0, 0, 1/7)", "equivalent_wavevectors": 2, "frequency_cm-1": 42, "speed_km_per_s": 6.0, "lifetime_ps": 21, "percent_of_heat": 4.4}, {"branch": 3, "at": "q = (1/7, 0, 1/7)", "equivalent_wavevectors": 4, "frequency_cm-1": 59, "speed_km_per_s": 5.2, "lifetime_ps": 12, "percent_of_heat": 3.6}, {"branch": 3, "at": "q = (0, 1/13, 1/7)", "equivalent_wavevectors": 4, "frequency_cm-1": 57, "speed_km_per_s": 5.4, "lifetime_ps": 9.6, "percent_of_heat": 2.8}, {"branch": 2, "at": "q = (0, 1/13, 1/7)", "equivalent_wavevectors": 4, "frequency_cm-1": 32, "speed_km_per_s": 3.1, "lifetime_ps": 26, "percent_of_heat": 2.7}, {"branch": 3, "at": "q = (1/7, 1/13, 1/7)", "equivalent_wavevectors": 8, "frequency_cm-1": 67, "speed_km_per_s": 4.6, "lifetime_ps": 6.6, "percent_of_heat": 2.7}, {"branch": 2, "at": "q = (1/7, 1/13, 1/7)", "equivalent_wavevectors": 8, "frequency_cm-1": 43, "speed_km_per_s": 3.1, "lifetime_ps": 13, "percent_of_heat": 2.3}], "heat_capacity_weighted_anharmonic_linewidth_percent_of_frequency": 3.4, "cubic_forces_at_classical_thermal_displacements_percent_of_harmonic": 21, "four_phonon_percent_of_heat_carrying_phonons_scattering": 10, "tunnelling_percent_of_conductivity": 11}, "measured": ["Measured: thermal conductivity 2.5 W/(m K) (polycrystal, 340 K, less the electrons' part, total conductivity less Wiedemann-Franz part)."], "ground_state": {"method": "r²SCAN", "program": "dft", "energy_above_hull_meV_per_atom": 0, "magnetic_order": "none"}, "notes_on_the_results": {"notes": ["The conductivity would be 11% higher without four-phonon scattering, and unchanged in the relaxation-time approximation.", "Our own correction for the longest sound waves, which phono3py's mesh samples poorly, gives 15% of the conductivity.", "Tunnelling isn't calculated again for the mean values without four-phonon scattering, with one isotope of each element and in grains, but is held at 0.27 W/(m K).", "By the fitted force constants, the lowest optical mode at Γ is 74 cm⁻¹, moving the atoms mostly along b, with 93% of its kinetic energy on Cu; and the lowest mode of the waves that double the cell, at q = (0, 0, 1/2), is 63 cm⁻¹, moving the atoms mostly along b, with 76% of its kinetic energy on Cu and 14% on P.", "A separate calculation of its harmonic spectrum, by frozen waves, found no imaginary mode at its own wavevectors.", "The remaining notes are on the crystal's structure and ground state.", "In r²SCAN, a gap as narrow as this crystal's is often half the real one, or less."]}, "run_times": {"this_property": ["Drawing of randomly displaced supercells: 2 s on 4 vCPUs (Intel Xeon).", "r²SCAN single point, 122 runs: from 20 s (36 atoms, 36 k-points) to 97 s (60 atoms, 3×3×3 k-mesh) on 16 vCPUs (AMD EPYC), summing to 74 min.", "r²SCAN DFPT permittivity and Born charges with their ground state (12 atoms, 128 k-points, 432-point k-mesh for the density and further k-points of its own for the field's response): 1.7 min on 16 vCPUs (AMD EPYC).", "phono3py and FourPhonon, phonon Boltzmann transport with three-phonon scattering and randomly sampled four-phonon processes, after a fit of force constants to given forces (12 atoms, 637 three-phonon q-points): 2.8 min on 16 vCPUs (AMD EPYC).", "Together these used 21 vCPU-hours."]}}